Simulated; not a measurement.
{"formula": "AlSiTe", "space_group": "R-3m", "property": "lattice thermal conductivity", "of": {"temperature_K": 600}, "method": {"name": "the phonons' Boltzmann equation with three-phonon, four-phonon and isotope scattering, and wave-like tunnelling between branches, on forces from r²SCAN+rVV10", "program": "The DFT code, phono3py 4.13 and FourPhonon 1.3, with our own scripts for the force constants", "known_error": "In our test of r²SCAN+rVV10 near 300 K on 14 crystals of layers or chains, and none of molecules, it was typically a factor of 1.4 from the measured value, and mostly too high."}, "notes": ["The crystal is taken as perfectly ordered, and any mixing of its elements on one kind of site, as in a solid solution, would usually lower the conductivity, and greatly if their masses differ widely.", "The conductivity is a mean over directions, for the perfect lattice as it is at 0 K, whether or not that survives to this temperature.", "The force constants were fitted to the forces in 124 randomly displaced supercells, with Born charges found by perturbation theory with r²SCAN.", "Across weak bonds the value is the least sure: in three layered crystals, other random supercells moved it by 11 to 24%, and the ratio of the best direction to the worst by up to 37%.", "The strongest bonds set the cubic forces' share, which says little of a loosely held atom.", "The carriers' medians are weighted by the heat that each mode carries, and that of the free path needn't be the product of the other two. These medians follow whichever modes still carry the heat, so more scattering can raise them.", "The carriers' speed along a direction is only its part that way, and the figures that name no direction are of the mean.", "Branches are counted from the lowest at each wavevector.", "The phonons' mesh has 2,025 wavevectors, and a listed mode's share of the heat is that of all its equivalent wavevectors together. The modes nearest Γ also stand for the longer waves that the mesh misses, so their shares, and those of the lowest frequencies, depend on the mesh. The four-phonon rates are sampled at random, so the lifetime and share of a mode that is scattered mostly that way can be far off.", "Tunnelling between branches is in the conductivity, and is left out of the shares of the heat and of the medians.", "The grains' walls are taken to scatter every phonon. The values by axis within one grain include tunnelling.", "Wavevectors q are in the reciprocal axes of the conventional cell.", "The values leave out spin–orbit coupling.", "The remaining notes are on the crystal's structure and ground state.", "Without spin–orbit coupling, a narrow gap in r²SCAN+rVV10 of a compound of Sb, Te, Hg or Tl can be too wide as well as too narrow."], "caution": "Some of these results are doubtful; see the notes after them.", "values": {"conductivity_W_per_m_K": 10, "conductivity_by_axis_W_per_m_K": {"a": 14, "b": 14, "c": 1.1}, "isotopically_pure_conductivity_W_per_m_K": 10, "conductivity_in_100_nm_grains_W_per_m_K": 6.1, "conductivity_by_axis_within_one_100_nm_grain_W_per_m_K": {"a": 8.8, "b": 8.8, "c": 0.6}, "frequency_below_which_heat_is_carried_in_100_nm_grains_cm-1": {"50%": 79, "90%": 187}, "percent_of_heat_by_the_lowest_three_branches_in_100_nm_grains": 41, "lattice_thermal_diffusivity_mm2_per_s": 6.7, "isochoric_heat_capacity_MJ_per_m3_K": 1.48, "heat_carriers": {"median_free_path_nm": 44, "median_speed_km_per_s": 2.5, "median_lifetime_ps": 24, "percent_of_heat_capacity_that_carries_half_the_heat": 3.6}, "heat_carriers_along_the_best_direction": {"median_speed_km_per_s": 2.1, "median_lifetime_ps": 23, "percent_of_heat_capacity_that_carries_half_the_heat": 2.3}, "heat_carriers_along_the_worst_direction": {"median_speed_km_per_s": 0.88, "median_lifetime_ps": 40, "percent_of_heat_capacity_that_carries_half_the_heat": 0.19}, "frequency_below_which_heat_is_carried_cm-1": {"50%": 59, "90%": 169}, "percent_of_heat_by_frequency_cm-1": {"0 to 25": 11, "25 to 50": 25, "50 to 75": 24, "75 to 100": 13, "100 to 125": 6, "125 to 150": 4, "150 to 175": 7, "175 to 200": 3, "200 to 225": 0, "over 225": 5}, "percent_of_heat_by_branch": {"1": 13, "2": 23, "3": 18, "4": 10, "5": 8, "6": 4, "7 to 18": 24}, "modes_that_carry_the_most_heat": [{"branch": 3, "at": "q = (1/15, 0, 0)", "equivalent_wavevectors": 6, "frequency_cm-1": 32, "speed_km_per_s": 4.7, "lifetime_ps": 73, "percent_of_heat": 2.9}, {"branch": 2, "at": "q = (1/15, 0, 0)", "equivalent_wavevectors": 6, "frequency_cm-1": 20, "speed_km_per_s": 2.9, "lifetime_ps": 170, "percent_of_heat": 2.7}, {"branch": 3, "at": "q = (1/15, 0, 1/3)", "equivalent_wavevectors": 6, "frequency_cm-1": 33, "speed_km_per_s": 4.6, "lifetime_ps": 68, "percent_of_heat": 2.1}, {"branch": 2, "at": "q = (0, 1/15, 1/3)", "equivalent_wavevectors": 6, "frequency_cm-1": 20, "speed_km_per_s": 2.8, "lifetime_ps": 150, "percent_of_heat": 1.8}, {"branch": 3, "at": "q = (0, 1/15, 1/3)", "equivalent_wavevectors": 6, "frequency_cm-1": 33, "speed_km_per_s": 4.6, "lifetime_ps": 51, "percent_of_heat": 1.6}, {"branch": 2, "at": "q = (1/15, 0, 1/3)", "equivalent_wavevectors": 6, "frequency_cm-1": 21, "speed_km_per_s": 2.9, "lifetime_ps": 110, "percent_of_heat": 1.4}, {"branch": 2, "at": "q = (1/15, 1/15, 1/3)", "equivalent_wavevectors": 12, "frequency_cm-1": 36, "speed_km_per_s": 3.1, "lifetime_ps": 48, "percent_of_heat": 1.0}, {"branch": 3, "at": "q = (1/15, 0, 2/3)", "equivalent_wavevectors": 6, "frequency_cm-1": 34, "speed_km_per_s": 4.3, "lifetime_ps": 48, "percent_of_heat": 1.0}], "heat_capacity_weighted_anharmonic_linewidth_percent_of_frequency": 1.2, "cubic_forces_at_classical_thermal_displacements_percent_of_harmonic": 23, "four_phonon_percent_of_heat_carrying_phonons_scattering": 16, "tunnelling_percent_of_conductivity": 1}, "structure": {"cell": {"a": 3.993, "c": 35.346}, "sites": [["Al", "6c", 0, 0, 0.2458], ["Si", "6c", 0, 0, 0.177], ["Te", "6c", 0, 0, 0.3842]], "relaxed_in": "r²SCAN+rVV10", "starting_structure": "a calculated one, made by putting other elements into a structure from the Materials Project or the Crystallography Open Database and relaxing it with the learned potential PET-OMat"}, "ground_state": {"method": "r²SCAN+rVV10", "program": "dft", "energy_above_hull_meV_per_atom": 0, "magnetic_order": "none"}, "notes_on_the_results": {"notes": ["The conductivity would be 23% higher without four-phonon scattering, and 10% lower in the relaxation-time approximation.", "Our own correction for the longest sound waves, which phono3py's mesh samples poorly, gives 7% of the conductivity.", "By the fitted force constants, the lowest optical mode at Γ is 45 cm⁻¹, moving the atoms mostly perpendicular to c, with 85% of its kinetic energy on Te and 15% on Al; and the lowest mode of the waves that double the cell, at q = (0, 0, 3/2), is 18 cm⁻¹, moving the atoms mostly perpendicular to c, with 69% of its kinetic energy on Te, 16% on Si and 15% on Al. Under 40 cm⁻¹ the fit can be off by tens of cm⁻¹, and can hide a weak instability. A mode can be low because its atoms are heavy, so these shares needn't show which atom is held most loosely.", "A separate calculation of its harmonic spectrum, by frozen waves, found no imaginary mode at its own wavevectors."]}, "run_times": {"this_property": ["Drawing of randomly displaced supercells: 1 s on 4 vCPUs (Intel Xeon).", "r²SCAN+rVV10 single point, 96 runs: from 6 s (24 atoms, 12 k-points) to 14 s (30 atoms, 24 k-points) on 16 vCPUs (AMD EPYC), summing to 13 min.", "r²SCAN+rVV10 single point, 32 runs: from 9 s (18 atoms, 16 k-points) to 16 s (18 atoms, 18 k-points) on 4 vCPUs (AMD EPYC), summing to 6.3 min.", "r²SCAN DFPT permittivity and Born charges with their ground state (6 atoms, 98 k-points, 392-point k-mesh for the density and further k-points of its own for the field's response): 31 s on 4 vCPUs (Intel Xeon 6975P-C).", "phono3py and FourPhonon, phonon Boltzmann transport with three-phonon scattering and randomly sampled four-phonon processes, after a fit of force constants to given forces (6 atoms, 2,025 three-phonon q-points): 4.7 min on 16 vCPUs (AMD EPYC).", "Together these used 5.2 vCPU-hours."]}}